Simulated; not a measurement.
{"material": "amorphous SiO₂/largely crystalline HfO₂ with an oxide layer of 75% Al and 25% Gd", "family": "dipole layers between amorphous silica and largely crystalline hafnia", "design": {"dopant": "Al", "codopant": "Gd", "share": 25}, "added_cations_1e14_per_cm2": {"Al": 5.44, "Gd": 1.81}, "method": "Learned potentials made this structure. NEP89 quenched the two films, and PET-MAD relaxed them, and then, with every mass set to 25 u, melted the middle of the stack at 5000 K, held it at 3200 K for 4.5 ps, cooled it to 1400 K in 9 ps and then to 100 K, and relaxed it. r²SCAN in VASP at 420 eV (PAW, Γ point, dipole correction) then relaxed it for up to 12 steps, towards 0.12 eV/Å. Atoms tagged 0 stayed where the potentials put them, and those tagged 2 moved as one body. A threshold shift is the vacuum step of a blank, which is the same stack with a layer of HfO₂, less this stack's. The learned potential is poor for open 4f shells, so it melted Y in place of Gd, and only the DFT relaxation tells the two apart. There Gd is trivalent, with its 4f electrons held in the core, so their levels are left out of the gap. Our DFT code has no PAW file of Eu, Gd or Yb with 4f in the core, so VASP calculated these cells. The undoped ones are our DFT code's.", "check_against_measurements": "This method missed its check: for six elements, differences between mean shifts were 0.32 V off, where 0.25 was allowed and predicting no change gives 0.44. That supports a large change's direction, and not its size. The other quantities are unchecked. Measured with Al alone, in other stacks: +40 mV for each 10¹⁴/cm² (Suarez-Segovia et al., IEEE Electron Device Letters), and +0.12 V for 0.56 nm of its oxide (Zheng et al., IEEE Transactions on Electron Devices, 2022). Measured with Gd alone, in other stacks: about −0.35 V from a cap of unknown dose, though +0.11 V without the gate's silicon overlayer (Caraveo-Frescas et al., Applied Physics Letters, 2012).", "limits": "There is no silicon channel, gate metal or fixed charge, and the layer was put at the interface by hand. The potentials have no explicit long-range electrostatics. PET-MAD's energies favour large dipoles more than r²SCAN's do, so it probably exaggerates differences between layers. The slab's free faces can set its gap. The melt's height is fixed by an assumed volume for each oxide, which the added thickness mostly repeats.", "note": "This is one small glass. Its step scatters from glass to glass by 0.6 to 1.2 V, depending on the layer, so only the mean of many is a prediction. A state's shares are of its weight inside VASP's PAW spheres, and another division would give other shares.", "zero_of_the_shifts": "The blank only adds HfO₂ to HfO₂, which should shift nothing, yet its vacuum step lies 0.26 ± 0.05 V from that of the stack with no layer, for an unknown cause. So the zero of these shifts is unsure by about that much, and those from the blank were mostly more negative than the measured ones. This layer's mean shift is negative from the blank and positive from the stack with no layer, so the calculation doesn't show which way it moves a threshold.", "threshold_shift_of_all_cells_V": {"mean": -0.094, "standard_error": 0.076, "cells": 127, "mean_from_the_stack_with_no_layer": 0.171}, "r2SCAN": {"vacuum_step_hafnia_less_silica_eV": -1.83, "slab_gap_eV": 3.984, "highest_filled_state_shares": {"Si": 0.01, "O": 0.95, "Hf": 0.01, "Al": 0.0, "Gd": 0.04}, "lowest_empty_state_shares": {"Si": 0.0, "O": 0.15, "Hf": 0.84, "Al": 0.0, "Gd": 0.01}, "threshold_shift_V": -0.002, "largest_force_left_eV_per_angstrom": 0.175, "dopants": {"Al": {"effective_coordination_number": 3.88, "oxygen_bond_angstrom": 1.771, "share_of_its_oxygens_on_Si": 0.35, "share_of_its_oxygens_on_Hf": 0.47}, "Gd": {"effective_coordination_number": 4.5, "oxygen_bond_angstrom": 2.249, "share_of_its_oxygens_on_Si": 0.5, "share_of_its_oxygens_on_Hf": 0.4}}, "Si_O_Si_bridges": 43, "oxygens_on_one_Si": 10, "O_O_bonds": 0}, "structure_from_the_learned_potentials": {"cell_angstrom": [10.5, 10.5, 29.0], "elements": "Si O O O O Si O Si O O O O O O O O Si O O O O Si Si O Si Si Si Si O O O O O O O O O Si O O O Si Si O O O Si O Si Si Si Si O O Si O O O O O O O Si Si O O Si Si O Si O O Hf O O O Hf O O Hf O Hf Hf Hf O O O Hf Hf Hf O O O O O O O O O O O Hf O Hf Hf O O O Hf Hf O Hf O Hf O O O O O Hf Hf O O O O O Hf O O O O Hf Hf O Hf O O O O O O O Hf Hf Al Al Gd O O O Al Al O Gd O Al O O O O O O Al O", "tags": "11111001100110100000000001110111011111111100100110011011011010110000000121211111112121121212121212212222112111111121222221222111221221112222122211111111111111111111", "positions_angstrom": [[1.712, 9.403, 11.208], [5.564, 2.86, 10.314], [7.748, 0.152, 13.893], [0.955, 9.341, 12.636], [4.218, 0.537, 10.343], [8.188, 0.898, 6.989], [1.486, 5.811, 5.34], [2.955, 2.523, 13.66], [10.116, 6.708, 11.509], [5.612, 6.841, 7.336], [10.018, 4.666, 8.599], [8.172, 3.38, 10.194], [9.756, 4.838, 13.69], [2.063, 1.444, 7.96], [8.826, 8.952, 10.579], [3.98, 1.221, 6.011], [5.26, 0.381, 6.582], [0.76, 6.857, 7.655], [5.217, 0.581, 8.183], [10.128, 4.132, 6.093], [8.543, 2.496, 7.316], [6.962, 6.324, 8.135], [1.515, 7.2, 6.249], [6.756, 0.891, 6.177], [4.861, 9.972, 9.291], [1.165, 6.765, 11.028], [9.327, 2.296, 10.721], [7.399, 1.281, 12.809], [9.312, 0.175, 6.015], [2.289, 6.778, 12.225], [6.393, 4.746, 11.815], [4.889, 7.005, 12.097], [3.102, 7.544, 6.463], [1.234, 8.18, 10.254], [3.716, 2.357, 12.227], [2.396, 1.046, 14.183], [6.257, 9.39, 9.911], [0.068, 3.502, 13.345], [1.593, 0.188, 10.276], [10.218, 1.63, 9.477], [6.484, 5.318, 9.351], [4.859, 1.71, 11.258], [1.259, 4.335, 6.053], [4.125, 8.691, 8.598], [1.523, 5.611, 9.968], [7.865, 5.227, 7.27], [2.407, 1.551, 6.33], [7.447, 7.087, 11.582], [6.297, 6.257, 12.335], [0.943, 5.465, 8.476], [9.067, 4.085, 7.348], [7.755, 9.158, 9.338], [7.322, 2.726, 13.472], [0.387, 9.993, 7.879], [8.893, 7.758, 11.702], [9.066, 8.171, 13.306], [1.448, 0.438, 5.634], [8.47, 1.187, 11.548], [3.638, 8.601, 13.877], [7.754, 7.709, 8.568], [10.317, 3.008, 11.794], [8.077, 10.421, 8.334], [6.686, 4.044, 10.373], [3.555, 7.814, 12.423], [0.643, 8.482, 5.696], [5.111, 9.277, 6.258], [0.287, 9.986, 6.256], [4.492, 8.036, 7.141], [2.027, 2.975, 5.596], [0.948, 0.635, 8.88], [1.867, 4.512, 7.556], [1.701, 3.531, 13.506], [8.524, 9.693, 22.122], [10.01, 2.473, 14.518], [4.643, 9.686, 23.608], [8.828, 2.651, 19.985], [10.191, 0.923, 19.405], [3.841, 1.17, 17.881], [9.218, 1.333, 17.699], [4.603, 7.996, 19.452], [9.89, 9.475, 15.237], [5.133, 0.636, 19.505], [0.689, 0.932, 23.218], [2.616, 9.855, 17.959], [7.409, 0.944, 21.838], [4.171, 3.7, 17.736], [8.922, 9.834, 20.021], [5.94, 0.939, 23.232], [6.809, 9.211, 17.764], [3.281, 6.177, 22.127], [4.757, 9.326, 17.824], [1.834, 9.679, 23.646], [0.73, 6.465, 19.596], [4.643, 6.181, 23.609], [4.412, 6.944, 15.808], [1.836, 6.177, 23.646], [3.483, 2.697, 20.046], [7.088, 6.193, 23.66], [1.838, 2.678, 23.645], [0.819, 2.654, 19.661], [4.693, 4.437, 21.644], [0.691, 7.93, 23.223], [4.689, 0.934, 21.646], [0.69, 4.43, 23.222], [2.421, 2.727, 18.36], [2.613, 9.473, 16.002], [4.646, 2.689, 23.601], [6.132, 7.225, 18.441], [5.028, 2.172, 16.244], [9.92, 8.106, 19.55], [3.952, 3.054, 14.85], [7.641, 2.638, 18.282], [1.634, 4.62, 18.244], [10.322, 4.486, 19.525], [9.936, 0.944, 21.635], [6.708, 4.568, 18.833], [9.94, 7.938, 21.639], [4.693, 7.929, 21.65], [9.893, 9.693, 23.593], [5.94, 4.439, 23.234], [8.526, 6.193, 22.127], [3.706, 6.014, 19.859], [7.411, 7.941, 21.842], [7.089, 2.69, 23.654], [7.086, 9.69, 23.651], [8.801, 6.188, 19.987], [4.944, 4.151, 19.537], [8.602, 8.031, 18.017], [2.162, 0.929, 21.831], [9.895, 6.187, 23.6], [6.859, 2.967, 16.408], [8.524, 2.694, 22.123], [3.279, 9.68, 22.129], [3.3, 9.056, 11.44], [7.803, 6.053, 18.118], [1.364, 1.107, 17.616], [9.938, 4.441, 21.638], [2.167, 7.928, 21.837], [7.411, 4.446, 21.843], [2.163, 4.429, 21.832], [0.765, 9.557, 18.973], [9.897, 2.689, 23.595], [5.942, 7.937, 23.236], [3.279, 2.681, 22.124], [0.294, 8.449, 14.029], [8.236, 9.196, 14.583], [7.95, 4.276, 14.691], [5.93, 0.944, 12.188], [3.468, 9.779, 19.966], [2.808, 7.747, 18.198], [2.246, 6.2, 18.777], [3.521, 10.273, 14.659], [6.163, 9.443, 19.832], [0.011, 0.952, 15.818], [6.581, 6.188, 13.917], [2.944, 7.747, 15.395], [4.95, 0.492, 15.288], [6.623, 0.736, 17.928], [6.058, 2.42, 19.685], [1.346, 7.387, 14.882], [7.275, 5.849, 16.249], [7.0, 8.543, 15.729], [6.099, 6.924, 15.464], [9.124, 4.385, 17.938]]}, "structure_after_r2SCAN": {"cell_angstrom": [10.5, 10.5, 29.0], "elements": "Si O O O O Si O Si O O O O O O O O Si O O O O Si Si O Si Si Si Si O O O O O O O O O Si O O O Si Si O O O Si O Si Si Si Si O O Si O O O O O O O Si Si O O Si Si O Si O O Hf O O O Hf O O Hf O Hf Hf Hf O O O Hf Hf Hf O O O O O O O O O O O Hf O Hf Hf O O O Hf Hf O Hf O Hf O O O O O Hf Hf O O O O O Hf O O O O Hf Hf O Hf O O O O O O O Hf Hf Al Al Gd O O O Al Al O Gd O Al O O O O O O Al O", "tags": "11111001100110100000000001110111011111111100100110011011011010110000000121211111112121121212121212212222112111111121222221222111221221112222122211111111111111111111", "positions_angstrom": [[1.818, 9.364, 11.153], [5.654, 2.883, 10.296], [7.814, -0.089, 13.699], [1.16, 9.315, 12.631], [4.206, 0.564, 10.317], [8.188, 0.898, 6.989], [1.486, 5.811, 5.34], [3.159, 2.465, 13.657], [10.123, 6.639, 11.366], [5.612, 6.841, 7.336], [10.018, 4.666, 8.599], [8.265, 3.378, 10.151], [9.971, 4.781, 13.616], [2.063, 1.444, 7.96], [8.865, 8.975, 10.556], [3.98, 1.221, 6.011], [5.26, 0.381, 6.582], [0.76, 6.857, 7.655], [5.217, 0.581, 8.183], [10.128, 4.132, 6.093], [8.543, 2.496, 7.316], [6.962, 6.324, 8.135], [1.515, 7.2, 6.249], [6.756, 0.891, 6.177], [4.861, 9.972, 9.291], [1.193, 6.726, 10.977], [9.425, 2.323, 10.698], [7.43, 1.16, 12.793], [9.312, 0.175, 6.015], [2.324, 6.743, 12.168], [6.66, 4.698, 11.858], [4.932, 6.8, 11.957], [3.102, 7.544, 6.463], [1.254, 8.157, 10.232], [3.912, 2.358, 12.234], [2.612, 0.957, 14.132], [6.26, 9.383, 9.9], [0.261, 3.439, 13.246], [1.617, 0.165, 10.264], [10.234, 1.618, 9.448], [6.527, 5.33, 9.383], [4.962, 1.694, 11.191], [1.259, 4.335, 6.053], [4.125, 8.691, 8.598], [1.584, 5.576, 9.94], [7.865, 5.227, 7.27], [2.407, 1.551, 6.33], [7.489, 7.141, 11.551], [6.399, 6.231, 12.289], [0.943, 5.465, 8.476], [9.067, 4.085, 7.348], [7.763, 9.16, 9.33], [7.11, 2.476, 13.673], [0.387, 9.993, 7.879], [8.966, 7.747, 11.639], [9.282, 8.076, 13.241], [1.448, 0.438, 5.634], [8.591, 1.294, 11.63], [3.846, 8.487, 13.723], [7.754, 7.709, 8.568], [10.511, 3.048, 11.667], [8.077, 10.421, 8.334], [6.793, 4.039, 10.36], [3.657, 7.703, 12.284], [0.643, 8.482, 5.696], [5.111, 9.277, 6.258], [0.287, 9.986, 6.256], [4.492, 8.036, 7.141], [2.027, 2.975, 5.596], [0.948, 0.635, 8.88], [1.867, 4.512, 7.556], [1.883, 3.443, 13.51], [9.128, 9.584, 21.862], [10.146, 2.317, 14.28], [5.247, 9.577, 23.348], [9.415, 2.554, 19.748], [10.781, 0.845, 19.156], [4.402, 1.084, 17.624], [9.777, 1.258, 17.49], [5.162, 7.903, 19.228], [10.133, 9.45, 15.115], [5.692, 0.556, 19.258], [1.293, 0.823, 22.959], [3.17, 9.778, 17.805], [8.013, 0.835, 21.578], [4.748, 3.6, 17.512], [9.464, 9.712, 19.739], [6.544, 0.83, 22.972], [7.466, 9.11, 17.742], [3.885, 6.068, 21.868], [5.335, 9.251, 17.667], [2.438, 9.57, 23.386], [1.299, 6.356, 19.347], [5.247, 6.072, 23.349], [4.674, 6.862, 15.734], [2.439, 6.068, 23.386], [4.063, 2.583, 19.794], [7.692, 6.084, 23.4], [2.442, 2.569, 23.385], [1.395, 2.577, 19.424], [5.297, 4.328, 21.384], [1.295, 7.821, 22.963], [5.293, 0.825, 21.387], [1.294, 4.321, 22.962], [2.988, 2.647, 18.12], [2.981, 9.381, 15.867], [5.25, 2.58, 23.341], [6.74, 7.149, 18.317], [5.516, 2.053, 15.973], [10.512, 7.99, 19.307], [4.132, 2.953, 14.873], [8.187, 2.532, 18.067], [2.21, 4.526, 18.01], [10.893, 4.39, 19.278], [10.54, 0.835, 21.375], [7.299, 4.479, 18.662], [10.544, 7.829, 21.379], [5.297, 7.82, 21.39], [10.497, 9.584, 23.333], [6.544, 4.33, 22.974], [9.13, 6.084, 21.867], [4.286, 5.904, 19.611], [8.015, 7.832, 21.582], [7.693, 2.582, 23.394], [7.69, 9.582, 23.391], [9.38, 6.084, 19.749], [5.522, 4.048, 19.287], [9.21, 7.88, 17.776], [2.766, 0.82, 21.571], [10.498, 6.078, 23.34], [7.316, 2.913, 16.293], [9.128, 2.585, 21.863], [3.883, 9.571, 21.869], [3.413, 8.95, 11.292], [8.376, 5.928, 17.884], [1.905, 1.004, 17.468], [10.542, 4.332, 21.378], [2.771, 7.819, 21.578], [8.015, 4.337, 21.583], [2.767, 4.32, 21.572], [1.34, 9.465, 18.814], [10.501, 2.58, 23.335], [6.546, 7.828, 22.976], [3.883, 2.572, 21.864], [0.509, 8.349, 13.97], [8.482, 9.115, 14.51], [8.062, 4.243, 14.457], [6.052, 0.827, 11.994], [4.036, 9.708, 19.758], [3.342, 7.691, 18.054], [2.825, 6.099, 18.543], [3.802, 10.169, 14.484], [6.707, 9.371, 19.672], [0.521, 0.885, 15.564], [6.697, 6.226, 13.86], [3.214, 7.653, 15.287], [5.25, 0.408, 15.007], [7.207, 0.62, 17.734], [6.624, 2.325, 19.449], [1.577, 7.33, 14.858], [7.581, 5.76, 16.109], [7.348, 8.444, 15.709], [6.375, 6.898, 15.463], [9.689, 4.304, 17.7]]}, "run_times": ["melt and quench of 2 cells with the learned potential PET-MAD, 64 runs (164 atoms): 2,095 to 5,584 s each on 4 vCPUs (AMD EPYC, Intel Xeon).", "r²SCAN relaxation in VASP, 128 runs (164 atoms): 663 to 18,390 s each on 16 vCPUs (AMD EPYC, Intel Xeon).", "HSE06 single point in VASP, 4 runs (164 atoms): 1,049 to 1,639 s each on 16 vCPUs (AMD EPYC, Intel Xeon)."]}